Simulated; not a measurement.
{"formula": "Nb9Co4Ge", "space_group": "I4/mcm", "property": "relaxed structure and formation energy", "method": {"name": "r²SCAN", "program": "dft", "known_error": "On magnetic metals in our tests, it missed measured formation enthalpies by 0.08 eV per atom and volumes by 2% on average. Its competing phases and elements may have used one too. Put on one zero, their energies agreed within 0.13 meV per atom in nine of ten, but about one magnetic run in fifty ended in another state."}, "notes": ["A learned potential took the relaxation's first steps, and DFT finished it. No distortion of lower symmetry was looked for, except any that an order of spins or orbitals brings, so the crystal may be unstable against one.", "The hull is built from a list of measured and predicted phases of these elements, in the same method. Most of those were relaxed by a learned potential and then loosely by DFT, which in a few left the potential's cell as it was.", "In our tests the cohesive energies of 22 transition metals missed by 0.4 eV per atom on average, and a compound carries its elements' errors in proportion.", "The states at the Fermi level are averaged over about 0.1 eV.", "A label such as Nb1 counts that element's sites, in the structure's order.", "The formation energy is relative to bcc Nb, ferromagnetic fcc Co (lower in r²SCAN than its usual form) and diamond Ge.", "Our list of phases has no other structure of this formula, so none was compared.", "r²SCAN puts the magnetic metals Cr, Fe and Co too low in energy beside many of their compounds, so one that has been made can seem unstable, most of all where that element is among its competing phases. In our tests, the formation energies of CoSb, Co₂P, Zr₂Co, HfCo₂, FeGe, FeSi and Cr₃Si lay about 0.1 to 0.2 eV per atom above measured ones, but those of Pt's alloys with Cr or Fe (CrPt₃, FePt, FePt₃ and Fe₃Pt) lay about as far below.", "r²SCAN can give a metal moments that are too large, or that the real one lacks, and can choose the wrong order."], "caution": "Some of these results are doubtful; see the notes after them.", "values": {"formation_energy_eV_per_atom": -0.149, "energy_above_hull_meV_per_atom": 39, "cohesive_energy_eV_per_atom": 5.91, "band_gap_eV": 0.0, "states_at_fermi_level_per_eV_per_atom": 0.75, "unenhanced_sommerfeld_coefficient_mJ_per_K2_per_mol_of_atoms": 1.77, "density_g_per_cm3": 8.72, "volume_Å3_per_atom": 15.58, "magnetic_order": "antiferromagnetic", "kind_of_order_is_decided_in_this_method": false, "net_moment_μB_per_formula_unit": 0.0, "dimensions_of_bonding": 3, "is_polar": false, "nearest_neighbours_Å": {"Co–Co": 2.52, "Nb–Nb": 2.52, "Ge–Ge": 2.54}, "neighbours": {"Nb1": "10 Nb (2 at 2.54 and 8 at 3.11 Å) and 4 Co at 2.76 Å", "Nb2": "9 Nb (2 at 2.52 to 2.65 and 7 at 3.02 to 3.12 Å) and 5 Co (2 at 2.75, 1 at 2.81 and 2 at 2.84 Å)", "Nb3": "10 Nb at 2.65 to 3.47 Å, 3 Co (1 at 2.71 and 2 at 2.72 Å) and 2 Ge at 2.76 Å", "Co1": "4 Co (2 at 2.52 and 2 at 2.54 Å) and 8 Nb (4 at 2.72 and 4 at 2.75 Å) [icosahedron]", "Co2": "2 Co at 2.52 Å and 10 Nb at 2.71 to 2.84 Å [icosahedron]", "Ge": "2 Ge at 2.54 Å and 8 Nb at 2.76 Å"}, "lowest_mixture_of_other_formulas": [{"formula": "Nb2Co", "space_group": "I4/mcm", "share_of_atoms": 0.643, "formation_energy_eV_per_atom": -0.094, "structure_is_by_analogy": true}, {"formula": "Nb2Ge", "space_group": "Pnma", "share_of_atoms": 0.214, "formation_energy_eV_per_atom": -0.511, "structure_is_from": "Alexandria"}, {"formula": "NbCo", "space_group": "Pm-3m", "share_of_atoms": 0.143, "formation_energy_eV_per_atom": -0.127, "structure_is_from": "the Materials Project"}], "energy_above_that_mixture_meV_per_atom": 39}, "structure": {"cell": {"a": 13.106, "c": 5.078}, "sites": [["Nb", "4b", 0, 0.5, 0.25], ["Nb", "16k", 0.0691, 0.2949, 0], ["Nb", "16k", 0.0863, 0.8339, 0], ["Co", "8e", 0.25, 0.25, 0.25], ["Co", "8h", 0.1325, 0.6325, 0], ["Ge", "4a", 0, 0, 0.25]], "relaxed_in": "r²SCAN", "before_relaxation": {"source": "a calculated one from the Materials Project", "space_group": "I4/mcm", "cell": {"a": 13.208, "c": 5.061}, "sites": [["Nb", "4b", 0, 0.5, 0.25], ["Nb", "16k", 0.0693, 0.2945, 0], ["Nb", "16k", 0.087, 0.8341, 0], ["Co", "8e", 0.25, 0.25, 0.25], ["Co", "8h", 0.1327, 0.6327, 0], ["Ge", "4a", 0, 0, 0.25]]}}, "notes_on_the_results": {"notes": ["The relaxed crystal is itself among the listed phases, one from the Materials Project, and the Materials Project or the COD lists a sample in its space group.", "The magnetic order is undecided, since the lowest states are too close to rank with confidence.", "In its magnetic order, a distortion shifts atoms by up to 0.01 Å, which is averaged out in the structure that is given."]}, "run_times": {"relaxation_and_ground_state": ["The learned potential PET-OMat, first guess at the structure, which DFT may not use (28 atoms): 14 s on 4 vCPUs (AMD EPYC).", "r²SCAN single point (28 atoms, 24 k-points, spin-polarised): 48 s on 4 vCPUs (AMD EPYC).", "r²SCAN single point, 42 runs: from 26 s (28 atoms, 135 k-points, light settings) to 5.9 min (56 atoms, 96 k-points, spin-polarised, light settings) on 16 vCPUs, summing to 89 min.", "r²SCAN relaxation, 5 runs (spin-polarised): from 72 s (28 atoms, 80 k-points, 6 steps) to 4.0 min (28 atoms, 80 k-points, 5 steps) on 16 vCPUs (AMD EPYC), summing to 12 min.", "r²SCAN single point with band energies (28 atoms, 288 k-points, bands at 186 k-points, spin-polarised): 7.4 min on 16 vCPUs (AMD EPYC).", "Together these used 29 vCPU-hours."]}}